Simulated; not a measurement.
{"formula": "C10H7BrClNO", "space_group": "P-1", "property": "relaxed structure and formation energy", "method": {"name": "r²SCAN+rVV10", "program": "dft", "known_error": "On molecular and organic crystals with hydrogen in our tests, none with a Hubbard U, it put 14 formation energies 0.1 eV per atom below their measured enthalpies, and made volumes 5% too small, on average. Its competing phases and elements may have used any of our builds. Put on one zero, their energies agreed within 0.13 meV per atom in nine of ten, but about one magnetic run in fifty ended in another state."}, "notes": ["The hull is built from a list of measured and predicted phases of these elements, in the same method. Most of those were relaxed by a learned potential and then loosely by DFT, which in a few left the potential's cell as it was.", "The formation energy leaves out zero-point energy, which matters with so much hydrogen.", "The cohesive energy is relative to free atoms, and not to free molecules.", "An organic compound can lie far above the hull and still keep, since its bonds change only over high barriers.", "The groups are judged by their atoms' distances, and leave out bonds to metals.", "A label such as C1 counts that element's sites, in the structure's order.", "The formation energy is relative to graphite, H₂ molecules, O₂ molecules, N₂ molecules, solid Br₂ and Cl₂ molecules.", "Our list of phases has no other structure of this formula, so none was compared.", "In a crystal of molecules, the gap in r²SCAN+rVV10 was typically 35 to 45% narrower than by G₀W₀ in our tests."], "structure": {"cell": {"a": 5.487, "b": 7.25, "c": 12.217, "alpha": 89.72, "beta": 98.19, "gamma": 99.35}, "sites": [["C", "2i", 0.016, 0.2398, 0.0294], ["C", "2i", 0.0591, 0.142, 0.2194], ["C", "2i", 0.0855, 0.8555, 0.8833], ["C", "2i", 0.1335, 0.7587, 0.078], ["C", "2i", 0.1559, 0.6082, 0.355], ["C", "2i", 0.2093, 0.693, 0.2516], ["C", "2i", 0.2628, 0.332, 0.0462], ["C", "2i", 0.3052, 0.2334, 0.2338], ["C", "2i", 0.408, 0.3301, 0.1485], ["C", "2i", 0.4182, 0.7892, 0.2169], ["H", "2i", 0.0155, 0.932, 0.7123], ["H", "2i", 0.0367, 0.4724, 0.3446], ["H", "2i", 0.2759, 0.9298, 0.8977], ["H", "2i", 0.3262, 0.6008, 0.411], ["H", "2i", 0.3414, 0.4018, 0.978], ["H", "2i", 0.3997, 0.1719, 0.7352], ["H", "2i", 0.4, 0.5997, 0.8378], ["O", "2i", 0.0239, 0.6733, 0.1623], ["N", "2i", 0.3682, 0.8293, 0.1071], ["Br", "2i", 0.0365, 0.2426, 0.5597], ["Cl", "2i", 0.4939, 0.2236, 0.3598]], "relaxed_in": "r²SCAN+rVV10", "before_relaxation": {"source": "a measured one from the Crystallography Open Database", "space_group": "P-1", "cell": {"a": 5.74, "b": 7.569, "c": 12.262, "alpha": 91.07, "beta": 99.01, "gamma": 102.44}, "sites": [["C", "2i", 0.0128, 0.2398, 0.0255], ["C", "2i", 0.0505, 0.1489, 0.2129], ["C", "2i", 0.0891, 0.8492, 0.8895], ["C", "2i", 0.1345, 0.7581, 0.0822], ["C", "2i", 0.1445, 0.6136, 0.3555], ["C", "2i", 0.2057, 0.6946, 0.2536], ["C", "2i", 0.2547, 0.3254, 0.0442], ["C", "2i", 0.2914, 0.2357, 0.2288], ["C", "2i", 0.3956, 0.3237, 0.1466], ["C", "2i", 0.4094, 0.7834, 0.2217], ["H", "2i", 0.017, 0.9101, 0.7299], ["H", "2i", 0.0419, 0.4937, 0.3373], ["H", "2i", 0.2517, 0.9077, 0.9016], ["H", "2i", 0.2917, 0.5999, 0.4021], ["H", "2i", 0.3237, 0.3848, 0.9874], ["H", "2i", 0.4399, 0.1868, 0.7334], ["H", "2i", 0.4417, 0.6184, 0.8409], ["O", "2i", 0.0233, 0.676, 0.1642], ["N", "2i", 0.3629, 0.8247, 0.1117], ["Br", "2i", 0.0223, 0.2422, 0.5615], ["Cl", "2i", 0.472, 0.2308, 0.3566]]}}, "values": {"formation_energy_eV_per_atom": -0.088, "energy_above_hull_meV_per_atom": 314, "cohesive_energy_eV_per_atom": 5.03, "band_gap_eV": 2.77, "gap_is_direct": false, "least_direct_gap_eV": 2.79, "density_g_per_cm3": 1.91, "volume_Å3_per_atom": 11.3, "magnetic_order": "none", "covalent_groups_of_non_metals_per_formula_unit": {"C10H7BrClNO": 1}, "dimensions_of_bonding": 0, "is_polar": false, "nearest_neighbours_Å": {"C–H": 1.08, "C–N": 1.31, "C–C": 1.36, "C–O": 1.36, "C–Cl": 1.74, "C–Br": 2.02}, "neighbours": {"C1": "3 C (2 at 1.40 and 1 at 1.45 Å)", "C2, C3, C7 and C9": "1 H at 1.08 to 1.09 Å and 2 C at 1.38 to 1.40 Å (C–C–C 119 to 121°)", "C4": "1 N at 1.31 Å, 1 O at 1.36 Å and 1 C at 1.45 Å", "C5": "2 H at 1.09 Å (111° apart), 1 C at 1.45 Å and 1 Br at 2.02 Å (C–C–Br 113°)", "C6": "2 C at 1.36 and 1.45 Å and 1 O at 1.37 Å", "C8": "2 C at 1.39 Å (122° apart) and 1 Cl at 1.74 Å", "C10": "1 H at 1.08 Å, 1 C at 1.36 Å and 1 N at 1.37 Å (C–C–N 110°)", "H1, H2, H3, H4, H5, H6 and H7": "1 C at 1.08 to 1.09 Å", "O": "2 C at 1.36 and 1.37 Å (105° apart)", "N": "2 C at 1.31 and 1.37 Å (105° apart)", "Br": "1 C at 2.02 Å", "Cl": "1 C at 1.74 Å"}, "lowest_mixture_of_other_formulas": [{"formula": "C", "share_of_atoms": 0.476}, {"formula": "NH4Br", "space_group": "P-43m", "share_of_atoms": 0.286, "formation_energy_eV_per_atom": -0.6, "structure_is_from": "the Materials Project"}, {"formula": "(H3O)Cl", "space_group": "R3m", "share_of_atoms": 0.238, "formation_energy_eV_per_atom": -0.969, "structure_is_from": "the Materials Project"}], "energy_above_that_mixture_meV_per_atom": 314}, "measured": ["Measured at 291 K: a = 5.740 Å, b = 7.569 Å, c = 12.262 Å, α = 91.07°, β = 99.01° and γ = 102.44° (Zhou et al., Organic letters, 2012; COD 1508623). The relaxed volume is 7.5% smaller. In the measured cell, the relaxed fractional coordinates put every atom but H within 0.15 Å of its measured place, and every H within 0.28 Å. A measured place of H is often rough, above all where it was found with X-rays, which hardly see H and put it too near the atom that it is bonded to.", "Measured: volume 12.22 Å³/atom (291 K, diffraction)."], "notes_on_the_results": {"notes": ["DFT reaches this structure both by itself and after a learned potential has taken the relaxation's first steps. No distortion of lower symmetry was looked for, except any that an order of spins or orbitals brings, so the crystal may be unstable against one.", "Its volume ends 8% smaller than in the measured structure from which it began. The calculation leaves out thermal and zero-point expansion.", "The strongest bonds, judged by their lengths, form separate C₁₀H₇ONBrCl groups, and the shortest contact between those is H–H at 2.07 Å. Between atoms other than H it is C–C at 3.28 Å.", "No moments survive from a start with parallel spins.", "The band gap is indirect, from a point near k = (−0.5, 0.08, 0.22) to a point near k = (0.47, −0.42, 0.22). The least direct gap lies at the zone-boundary point k = (0.5, −0.5, 0). Here k is in the reciprocal axes of the conventional cell."]}, "run_times": {"relaxation_and_ground_state": ["The learned potential PET-MAD, first guess at the structure, which DFT may not use (42 atoms): 32 s on 4 vCPUs (AMD EPYC).", "r²SCAN+rVV10 single point, 2 runs (42 atoms, 18 k-points, spin-polarised): 10 to 11 s each on 16 vCPUs (AMD EPYC).", "r²SCAN+rVV10 relaxation, 5 runs (42 atoms): from 8 s (24 k-points, 2 steps) to 29 s (18 k-points, 13 steps) on 16 vCPUs (AMD EPYC), summing to 92 s.", "r²SCAN+rVV10 single point with band energies, 3 runs (42 atoms, 24 k-points): from 8 s (bands at 15 k-points) to 27 s (bands at 114 k-points) on 16 vCPUs (AMD EPYC), summing to 47 s.", "Together these used 45 vCPU-minutes."]}}